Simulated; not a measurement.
{"formula": "ScHf5Zr3", "space_group": "P6_3/mcm", "property": "electric field gradients and quadrupole couplings", "method": {"name": "r²SCAN", "program": "dft", "known_error": "In our tests on 74 crystals, 83 quadrupole couplings of various elements lay typically 10% from the measured ones, and within 25% four times in five, though small ones can be far off."}, "notes": ["The gradients are for atoms at rest. Vzz is the tensor's principal value of largest size. A coupling is the size of eQVzz/h, for the isotope's tabulated quadrupole moment Q (Stone, IAEA, INDC(NDS)-0833, 2021). A site's number counts its element's sites in the structure's order.", "Spin–orbit coupling is left out, which can move the gradients at and beside Hf. In our tests it moved some heavy elements' by next to nothing, and Bi's in Bi₂Se₃ by over half."], "caution": "Some of these results are doubtful; see the notes after them.", "structure": {"cell": {"a": 8.641, "c": 6.239}, "sites": [["Sc", "2b", 0, 0, 0], ["Hf", "4d", "1/3", "2/3", 0], ["Hf", "6g", 0.3373, 0, 0.25], ["Zr", "6g", 0.664, 0, 0.25]], "relaxed_in": "r²SCAN", "starting_structure": "a calculated one from the Alexandria database"}, "values": {"sites": {"Sc": {"Vzz_1e21_V_per_m2": -0.01}, "Hf1": {"Vzz_1e21_V_per_m2": -5.29, "asymmetry": 0.0, "isotope": "177Hf", "quadrupole_coupling_size_MHz": 431, "highest_NQR_line_MHz": 92.4}, "Hf2": {"Vzz_1e21_V_per_m2": -12.5, "asymmetry": 0.82, "isotope": "177Hf", "quadrupole_coupling_size_MHz": 1019, "highest_NQR_line_MHz": 203}, "Zr": {"Vzz_1e21_V_per_m2": -6.22, "asymmetry": 0.75, "isotope": "91Zr", "quadrupole_coupling_size_MHz": 26.5, "highest_NQR_line_MHz": 7.3}}}, "ground_state": {"method": "r²SCAN", "program": "dft", "energy_above_hull_meV_per_atom": 17, "magnetic_order": "none"}, "notes_on_the_results": {"notes": ["At Sc, a coarser mesh of k-points changes the gradient by 374%.", "At Hf1, Hf2 and Zr, a coarser mesh of k-points may change the gradient by up to a quarter, or by 0.04 × 10²¹ V/m² where it is small.", "At Sc the asymmetry comes out as 0.00, with Vzz along c (towards a neighbouring Sc), and 45Sc's coupling and highest NQR line as 0.03 and 0.006 MHz. Only Vzz is given as a value, and it shows only that the gradient is near zero, since in a metal so small a one may be mostly the k-mesh's noise.", "Where the asymmetry is near 1, Vzz's sign and axis say little."]}, "run_times": {"this_property": ["r²SCAN single point with electric field gradients, 2 runs (18 atoms): 27 s (288 k-points) and 46 s (640 k-points) on 16 vCPUs (Intel Xeon)."]}}